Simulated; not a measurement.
{"formula": "Cr2UTcO8", "space_group": "Cmmm", "property": "relaxed structure and formation energy", "method": {"name": "r²SCAN+U (U = 1 eV on Cr and 1 eV on uranium)", "program": "dft", "known_error": "On oxides and halides of Ce and uranium in our tests, it missed measured formation enthalpies by 0.04 eV per atom on average."}, "notes": ["A learned potential took the relaxation's first steps, and DFT finished it. No distortion of lower symmetry was looked for, except any that an order of spins or orbitals brings, so the crystal may be unstable against one.", "The values with spin–orbit coupling rest on a further run, with no atom moved and the spins started along c. All the others leave it out.", "The hull is built from a list of measured and predicted phases of these elements, in the same method. Most of those were relaxed by a learned potential and then loosely by DFT, which in a few left the potential's cell as it was.", "The energies of the metals with a U, and of O₂, F₂ and Cl₂, each have a shift that is fitted to measured formation enthalpies.", "The density takes Tc's mass number as 98.", "A label such as O1 counts that element's sites, in the structure's order.", "Our list of phases has no other structure of this formula, so none was compared.", "Its gap is called direct or indirect in the zone of the magnetic cell, which is twice as large as the crystal's primitive cell and folds its bands.", "The formation energy isn't corrected for spin–orbit coupling.", "r²SCAN+U can choose the wrong magnetic order, or give one to a crystal that really has none."], "caution": "Some of these results are doubtful; see the notes after them.", "structure": {"cell": {"a": 6.515, "b": 6.729, "c": 6.127}, "sites": [["Cr", "4k", 0, 0, 0.2605], ["U", "2b", 0.5, 0, 0], ["Tc", "2c", 0.5, 0, 0.5], ["O", "4g", 0.1876, 0, 0], ["O", "4h", 0.2037, 0, 0.5], ["O", "8n", 0, 0.2916, 0.261]], "relaxed_in": "r²SCAN+U (U = 1 eV on Cr and 1 eV on uranium)", "before_relaxation": {"source": "a calculated one from the Alexandria database", "space_group": "Cmmm", "cell": {"a": 6.609, "b": 6.843, "c": 6.197}, "sites": [["Cr", "4k", 0, 0, 0.2583], ["U", "2b", 0.5, 0, 0], ["Tc", "2c", 0.5, 0, 0.5], ["O", "4g", 0.1893, 0, 0], ["O", "4h", 0.2075, 0, 0.5], ["O", "8n", 0, 0.2944, 0.2583]]}}, "values": {"formation_energy_eV_per_atom": -2.451, "energy_above_hull_meV_per_atom": 68, "band_gap_eV": 0.1, "gap_is_direct": false, "least_direct_gap_eV": 0.3, "density_g_per_cm3": 7.02, "volume_Å3_per_atom": 11.19, "magnetic_order": "antiferromagnetic", "kind_of_order_is_decided_in_this_method": true, "net_moment_μB_per_formula_unit": 0.0, "band_gap_with_spin_orbit_eV": 0.08, "dimensions_of_bonding": 3, "is_polar": false, "nearest_neighbours_Å": {"Tc–O": 1.93, "Cr–O": 1.96, "U–O": 2.04}, "neighbours": {"Cr": "6 O (2 at 1.96, 2 at 1.98 and 2 at 2.01 Å) [CrO₆ octahedron, angles 75 to 100°]", "U": "6 O (2 at 2.04 and 4 at 2.13 Å) [UO₆ octahedron, angles 82 to 98°]", "Tc": "6 O (2 at 1.93 and 4 at 2.03 Å) [TcO₆ octahedron]", "O1": "2 Cr at 2.01 Å and 1 U at 2.04 Å", "O2": "1 Tc at 1.93 Å and 2 Cr at 1.98 Å", "O3": "1 Cr at 1.96 Å, 1 Tc at 2.03 Å and 1 U at 2.13 Å"}, "shortest_distances_of_other_pairs_Å": {"Cr–Cr": 2.93, "U–Tc": 3.06, "Cr–Tc": 3.57, "Cr–U": 3.63}, "lowest_mixture_of_other_formulas": [{"formula": "CrTcO4", "space_group": "I4_1md", "share_of_atoms": 0.5, "formation_energy_eV_per_atom": -1.988, "structure_is_from": "our own calculations"}, {"formula": "CrUO4", "space_group": "Pbcn", "share_of_atoms": 0.5, "formation_energy_eV_per_atom": -3.049, "structure_is_from": "the Materials Project"}], "energy_above_that_mixture_meV_per_atom": 68}, "notes_on_the_results": {"notes": ["Through its 6 O, Cr shares edges with 2 Cr, and corners with 4 U and 4 Tc. Through its 6 O, U shares edges with 2 Tc, and corners with 8 Cr. Through its 6 O, Tc shares edges with 2 U, and corners with 8 Cr.", "The formation energy is relative to Cr's fitted energy, uranium's fitted energy, hcp Tc and O₂'s fitted energy.", "Technetium and uranium have no stable isotopes, so this crystal is radioactive.", "Occupations of the d and f shells' natural orbitals, out of 1 for each spin, with U = 1 eV on Cr and 1 eV on uranium: Cr, majority 0.98, 0.95 × 2, 0.34, 0.32 and minority 0.24, 0.23, 0.09 × 2, 0.07; U, majority 0.38, 0.30, 0.25, 0.14, 0.13, 0.10, 0.01 and minority 0.33, 0.30, 0.24, 0.12 × 2, 0.11, 0.03.", "The electrons with a U may settle in several states, and this is the lowest that a search found in this cell.", "Spin–orbit coupling changes the gap by at most a third, and on average narrows the direct gaps by under a third of the least one, so the bands are taken not to be inverted by it.", "The crystal has moments on Tc, which has no U, and in our tests on such compounds so narrow a gap in r²SCAN+U was typically a seventh of HSE06's."]}, "run_times": {"relaxation_and_ground_state": ["The learned potential PET-OMat, first guess at the structure, which DFT may not use (12 atoms): 12 s on 4 vCPUs (AMD EPYC).", "r²SCAN+U single point, 21 runs: from 15 s (12 atoms, 96 k-points, spin-polarised, light settings) to 91 s (24 atoms, 48 k-points, spin-polarised, light settings) on 4 vCPUs (Intel Xeon), summing to 13 min.", "r²SCAN+U single point, 5 runs (24 atoms, spin-polarised): from 30 s (48 k-points, light settings) to 47 s (54 k-points, light settings) on 16 vCPUs (Intel Xeon), summing to 3.2 min.", "r²SCAN+U search for the lowest filling of the orbitals, 2 runs (3×3×3 k-mesh, spin-polarised, light settings): 19 s (24 atoms) and 36 s (12 atoms) on 4 vCPUs (Intel Xeon).", "r²SCAN+U relaxation, 3 runs (spin-polarised): from 71 s (24 atoms, 72 k-points, 6 steps) to 3.3 min (24 atoms, 72 k-points, 7 steps) on 16 vCPUs, summing to 6.5 min.", "r²SCAN+U single point with band energies, 4 runs (24 atoms, spin-polarised): from 31 s (150 k-points, bands at 7 k-points) to 71 s (150 k-points, bands at 89 k-points) on 16 vCPUs (Intel Xeon), summing to 3.2 min.", "r²SCAN+U+SOC single point with band energies, 2 runs (24 atoms, 48 k-points): 4.5 min (bands at 12 k-points) and 24 min (with a search for the band edges over many further k-points) on 16 vCPUs (Intel Xeon).", "Together these used 12 vCPU-hours."]}}